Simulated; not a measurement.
{"formula": "Sc4Ir2PdZn", "space_group": "R-3m", "property": "Mössbauer parameters", "of": {"nucleus": "193Ir"}, "method": {"name": "r²SCAN", "program": "dft", "known_error": "These runs use's own PAW data, which differ from the ground state's."}, "notes": ["Spin–orbit coupling is left out, which can move the gradients at and beside Ir. In our tests it moved some heavy elements' by next to nothing, and Bi's in Bi₂Se₃ by over half."], "values": {"sites": {"Ir": {"isomer_shift_mm_per_s": 1.94, "quadrupole_splitting_mm_per_s": 0.04}}}, "structure": {"cell": {"a": 4.6, "c": 22.577}, "sites": [["Sc", "6c", 0, 0, 0.1243], ["Sc", "6c", 0, 0, 0.3743], ["Ir", "6c", 0, 0, 0.2488], ["Pd", "3a", 0, 0, 0], ["Zn", "3b", 0, 0, 0.5]], "relaxed_in": "r²SCAN", "starting_structure": "a calculated one from the Alexandria database"}, "ground_state": {"method": "r²SCAN", "program": "dft", "energy_above_hull_meV_per_atom": 4, "magnetic_order": "none"}, "notes_on_the_results": {"notes": ["The parameters are for atoms at rest. Velocities are for the γ ray of 73 keV. The splitting has the sign of eQVzz, for the ground level's tabulated quadrupole moment Q of +751 mb (Stone, IAEA, INDC(NDS)-0833, 2021).", "At Ir, a coarser mesh of k-points changes the quadrupole splitting by 0.04 mm/s.", "So its gradient, in 10²¹ V/m², isn't given as a value: Vzz = +0.24 along c (towards a neighbouring Sc) and η = 0.", "By Löwdin's projections in the DFT code, Ir's d orbitals hold 8.17 electrons, and dxy + dx²−y² − (dxz + dyz)/2 − dz² is 0.00, with z along the axis of Vzz. These counts move charge from anions to cations, so they compare only between sites with like neighbours, and to about 0.03 electron. A positive imbalance makes Vzz more positive, but uneven p orbitals, which aren't counted, often outweigh it.", "The isomer shift is against Ir metal, from the density at the nucleus by a straight line that is fitted to the measured shifts of 7 sites. So few sites make the known error itself unsure, and five of them are complex ions, which we calculated in salts of our own choice."]}, "run_times": {"this_property": ["r²SCAN single point with electric field gradients (8 atoms, 2,916 k-points): 80 s on 4 vCPUs (Intel Xeon).", "r²SCAN single point with electric field gradients on a coarser k-mesh as a check (8 atoms, 1,372 k-points): 72 s on 4 vCPUs (Intel Xeon).", "r²SCAN single point (8 atoms, 864 k-points): 29 s on 4 vCPUs (AMD EPYC).", "Together these used 12 vCPU-minutes."]}}